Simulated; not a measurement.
{"formula": "FeAlO3", "space_group": "Pna2_1", "property": "lattice thermal conductivity", "of": {"temperature_K": 600}, "method": {"name": "the phonons' Boltzmann equation with three-phonon, four-phonon and isotope scattering but none by spins, and wave-like tunnelling between branches, on forces from r²SCAN+U", "program": "The DFT code, phono3py 4.13 and FourPhonon 1.3, with our own scripts for the force constants", "known_error": "In our test of r²SCAN near 300 K on 44 crystals that are bonded in three dimensions, it lay typically 13% above single crystals' measured values and 50% above polycrystals', and one in ten was off by a factor of 2. None of those was a metal or a magnet, or held hydrogen."}, "notes": ["The crystal is taken as perfectly ordered, and any mixing of its elements on one kind of site, as in a solid solution, would usually lower the conductivity, and greatly if their masses differ widely.", "The conductivity is a mean over directions, for the perfect lattice as it is at 0 K, whether or not that survives to this temperature.", "The force constants were fitted to the forces in 70 randomly displaced supercells, with Born charges found by perturbation theory with PBEsol+U, on the crystal as relaxed in that, with a U of 3.5 eV on Fe.", "The forces are those of the ferrimagnetic state that was calculated, at 0 K. Heat that the spins carry is left out, and so is their scattering of phonons. That scattering would lower the lattice's part, above all where the spins are disordered. In our test at 300 K, MnF₂, MnO and MnTe, and NiO and Fe₂O₃ with a U, came out at 0.7 to 1.4 times their measured conductivities, but Cr₂O₃ at 3.4 times.", "The strongest bonds set the cubic forces' share, which says little of a loosely held atom.", "The carriers' medians are weighted by the heat that each mode carries, and that of the free path needn't be the product of the other two. These medians follow whichever modes still carry the heat, so more scattering can raise them.", "Branches are counted from the lowest at each wavevector.", "The phonons' mesh has 105 wavevectors, and a listed mode's share of the heat is that of all its equivalent wavevectors together. The modes nearest Γ also stand for the longer waves that the mesh misses, so their shares, and those of the lowest frequencies, depend on the mesh.", "Tunnelling between branches is in the conductivity, and is left out of the shares of the heat and of the medians.", "An element's sites are numbered in the order in which the structure lists them.", "The heat capacity and the diffusivity too are the vibrations' alone.", "Wavevectors q are in the reciprocal axes of the conventional cell.", "The remaining notes are on the crystal's structure and ground state.", "In our tests on oxides, the gap in r²SCAN with a U missed measured ones by 0.5 eV on average, and was about as often too wide as too narrow.", "r²SCAN+U can choose the wrong magnetic order, or give one to a crystal that really has none."], "values": {"conductivity_W_per_m_K": 3.7, "conductivity_by_axis_W_per_m_K": {"a": 4.2, "b": 3.5, "c": 3.5}, "isotopically_pure_conductivity_W_per_m_K": 3.7, "conductivity_in_100_nm_grains_W_per_m_K": 3.2, "conductivity_by_axis_within_one_100_nm_grain_W_per_m_K": {"a": 3.7, "b": 2.9, "c": 3.0}, "frequency_below_which_heat_is_carried_in_100_nm_grains_cm-1": {"50%": 96, "90%": 251}, "percent_of_heat_by_the_lowest_three_branches_in_100_nm_grains": 62, "lattice_thermal_diffusivity_mm2_per_s": 0.98, "isochoric_heat_capacity_MJ_per_m3_K": 3.78, "heat_carriers": {"median_free_path_nm": 16, "median_speed_km_per_s": 4.1, "median_lifetime_ps": 4.0, "percent_of_heat_capacity_that_carries_half_the_heat": 0.54}, "frequency_below_which_heat_is_carried_cm-1": {"50%": 82, "90%": 221}, "percent_of_heat_by_frequency_cm-1": {"0 to 50": 12, "50 to 100": 48, "100 to 150": 24, "150 to 200": 4, "200 to 250": 4, "250 to 300": 2, "300 to 350": 1, "350 to 400": 1, "over 400": 4}, "percent_of_heat_by_branch": {"1": 25, "2": 28, "3": 14, "4": 8, "5": 8, "6": 1, "7 to 120": 17}, "modes_that_carry_the_most_heat": [{"branch": 3, "at": "q = (0, 1/5, 0)", "equivalent_wavevectors": 2, "frequency_cm-1": 66, "speed_km_per_s": 8.2, "lifetime_ps": 7.6, "percent_of_heat": 5.0}, {"branch": 2, "at": "q = (0, 1/5, 1/3)", "equivalent_wavevectors": 4, "frequency_cm-1": 62, "speed_km_per_s": 4.2, "lifetime_ps": 9.7, "percent_of_heat": 4.7}, {"branch": 4, "at": "q = (0, 0, 1/3)", "equivalent_wavevectors": 2, "frequency_cm-1": 99, "speed_km_per_s": 6.4, "lifetime_ps": 5.1, "percent_of_heat": 3.9}, {"branch": 1, "at": "q = (1/7, 1/5, 1/3)", "equivalent_wavevectors": 8, "frequency_cm-1": 75, "speed_km_per_s": 4.2, "lifetime_ps": 4.3, "percent_of_heat": 3.4}, {"branch": 3, "at": "q = (1/7, 0, 0)", "equivalent_wavevectors": 2, "frequency_cm-1": 81, "speed_km_per_s": 7.8, "lifetime_ps": 4.1, "percent_of_heat": 3.4}, {"branch": 2, "at": "q = (0, 1/5, 0)", "equivalent_wavevectors": 2, "frequency_cm-1": 39, "speed_km_per_s": 4.9, "lifetime_ps": 13, "percent_of_heat": 3.1}, {"branch": 2, "at": "q = (1/7, 0, 0)", "equivalent_wavevectors": 2, "frequency_cm-1": 47, "speed_km_per_s": 4.8, "lifetime_ps": 9.7, "percent_of_heat": 3.0}, {"branch": 1, "at": "q = (1/7, 0, 1/3)", "equivalent_wavevectors": 4, "frequency_cm-1": 69, "speed_km_per_s": 4.3, "lifetime_ps": 6.0, "percent_of_heat": 2.9}], "heat_capacity_weighted_anharmonic_linewidth_percent_of_frequency": 2.9, "cubic_forces_at_classical_thermal_displacements_percent_of_harmonic": 19, "four_phonon_percent_of_heat_carrying_phonons_scattering": 9, "tunnelling_percent_of_conductivity": 29}, "structure": {"cell": {"a": 4.976, "b": 8.562, "c": 9.287}, "sites": [["Fe", "4a", 0.1662, 0.0317, 0], ["Fe", "4a", 0.1843, 0.3498, 0.2189], ["Al", "4a", 0.1674, 0.345, 0.7964], ["Al", "4a", 0.181, 0.663, 0.9941], ["O", "4a", -0.0007, 0.1751, 0.8555], ["O", "4a", 0.0008, 0.5103, 0.8701], ["O", "4a", 0.0134, 0.8208, 0.8823], ["O", "4a", 0.1466, 0.3334, 0.6041], ["O", "4a", 0.1639, 0.6687, 0.6272], ["O", "4a", 0.1648, 0.0062, 0.5995]], "relaxed_in": "r²SCAN+U (U = 2.5 eV on Fe)", "starting_structure": "a calculated one from the Materials Project"}, "ground_state": {"method": "r²SCAN+U", "program": "dft", "energy_above_hull_meV_per_atom": 21, "magnetic_order": "ferrimagnetic"}, "notes_on_the_results": {"notes": ["The conductivity would be 8% higher without four-phonon scattering, and unchanged in the relaxation-time approximation.", "Our own correction for the longest sound waves, which phono3py's mesh samples poorly, gives 15% of the conductivity.", "The grains' walls are taken to scatter every phonon. The conductivity in grains includes 1.1 W/(m K) of tunnelling, which was calculated again with the walls' scattering added to the modes' widths. The values by axis within one grain include tunnelling.", "Tunnelling isn't calculated again for the mean values without four-phonon scattering and with one isotope of each element, but is held at 1.1 W/(m K).", "By the fitted force constants, the lowest optical mode at Γ is 108 cm⁻¹, moving the atoms mostly along a, with 66% of its kinetic energy on Fe (34% on Fe2 and 32% on Fe1), 24% on O and 10% on Al; and the lowest mode of the waves that double the cell, at q = (0, 0, 1/2), is 70 cm⁻¹, moving the atoms mostly along a, with 48% of its kinetic energy on Fe (24% on Fe1 and 24% on Fe2), 33% on O and 19% on Al. A mode can be low because its atoms are heavy, so these shares needn't show which atom is held most loosely.", "A separate calculation of its harmonic spectrum, by frozen waves, found no imaginary mode at its own wavevectors.", "The remaining notes are on the crystal's structure and ground state.", "Its opposed Fe moments are equal, as in an antiferromagnet, and it counts as ferrimagnetic only because no symmetry relates their sites."]}, "run_times": {"this_property": ["Drawing of randomly displaced supercells: 6 s on 4 vCPUs (AMD EPYC).", "r²SCAN+U single point, 74 runs (spin-polarised): from 24 s (200 atoms, 1 k-point) to 4.2 min (200 atoms, 6 k-points) on 16 vCPUs (Intel Xeon), summing to 84 min.", "PBEsol+U single point (40 atoms, 24 k-points, spin-polarised): 43 s on 4 vCPUs (AMD EPYC).", "PBEsol+U single point (40 atoms, 108 k-points, spin-polarised): 44 s on 16 vCPUs (AMD EPYC).", "PBEsol+U relaxation (40 atoms, 24 k-points, spin-polarised, 5 steps): 24 s on 16 vCPUs (AMD EPYC).", "PBEsol+U single point with band energies, 2 runs (40 atoms, 108 k-points, spin-polarised): 50 s (bands at 11 k-points) and 87 s (bands at 56 k-points) on 16 vCPUs (AMD EPYC).", "PBEsol+U DFPT permittivity and Born charges with their ground state (40 atoms, 54 k-points, further k-points of its own for the field's response, spin-polarised): 3.6 min on 16 vCPUs (Intel Xeon).", "phono3py and FourPhonon, phonon Boltzmann transport with three-phonon scattering and randomly sampled four-phonon processes, after a fit of force constants to given forces (40 atoms, 105 three-phonon q-points): 11 min on 16 vCPUs (AMD EPYC).", "Together these used 27 vCPU-hours."]}}